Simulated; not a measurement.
{"property": "capture of carriers at a defect's level", "host": "SiGe, ordered as zinc blende (the real alloy is random)", "formula": "SiGe", "space_group": "F-43m", "defect": "an interstitial vanadium (V, which isn't a vacancy)", "symbol": "V_i", "level": "(+2/+1)", "series": ["Capture at the levels of V_i in SiGe, ordered as zinc blende (the real alloy is random)", "Capture at the (+2/+1) level of V_i in SiGe, ordered as zinc blende (the real alloy is random), alone and with a neighbouring defect", "Capture at the (+2/+1) level of interstitials in SiGe, ordered as zinc blende (the real alloy is random)", "Capture at the (+2/+1) level of interstitial V, in several hosts"], "method": "Every value is calculated by DFT, and not measured, in our plane-wave PAW DFT code. Each is under its method's name: the screened hybrid HSE06; DD-r²SCAN, which is r²SCAN with a share of 1/ε∞ = 0.081 of unscreened exact exchange; the middle-range hybrid HISS; or plain r²SCAN, whose gap is too narrow. The cell has 216 sites, on r²SCAN's lattice, with a shifted 2×2×2 k-mesh and smooth cutoffs centred on 360 eV (HSE06 and HISS) and 390 eV (DD-r²SCAN and r²SCAN). The defect's runs and the band edges take large frozen cores for Ge. Each charge's start came from a search of many sites, shapes and spins in r²SCAN and HSE06. HSE06 relaxed those starts. To find two states that a downhill path joins, one charge's structure is then given the other charge and relaxed. Each method relaxed both states at those spins, and followed each along the line through the minima, with closed shells kept unpolarised. Lower electronic states were searched for at both minima's structures, and not at the other points. The points take a looser SCF tolerance than the default, which moved a test's energy by under 0.2 meV. Where the carrier leaves its orbital on the defect, the difference of the two curves is extended as a straight line. Levels have Kumagai and Oba's correction (Phys. Rev. B 89, 195205), and count from that method's own band edges. Cross-sections follow Alkauskas, Yan and Van de Walle (Phys. Rev. B 90, 075202), on each method's anharmonic curves. All take HSE06's electron–phonon coupling with the bands within 26 meV of the edge, uncorrected for the cell's charge, and a point charge's Sommerfeld factor at HSE06's harmonic mean mass. That analysis is by our own code. There is no spin–orbit coupling, dispersion term, vibrational entropy or narrowing of the gap by vibrations.", "lab_check": {"result": "This kind missed most of the marks that were set before it was compared with measurements. Only its levels passed. The figures are HSE06's, mostly for Si, Ge and GaN, and no gate oxide or silicon nitride was checked.", "levels": "Passed in HSE06 and DD-r²SCAN, and missed in the other two. 55 of 57 were found, and missed by 0.13 eV on average (10% of the gap), and by up to 0.67. DD-r²SCAN's missed by 0.13, HISS's by 0.18 and r²SCAN's by 0.28. Differences within a host missed by 0.14 eV, which is 90% of their mean size, though those over 0.2 eV had the right sign in 93% of pairs. The only three in oxides (Ga₂O₃ and ZnO) were all about 0.4 eV too shallow (34 to 71% of their depth). HSE06's gaps of GaN and AlN are 8% too narrow, and the other hybrids' 5 to 16% too wide. Oxides' gaps may be further off.", "relaxation_energies": "Missed. 20 were too large by 0.17 eV on average (53% of the measured mean), as an offset and not a factor, and the other hybrids' were larger still. In GaN about 0.07 eV of that comes from how the measured ones are defined. Changes within a host were good to 28%, and those over 0.1 eV had the right sign in 96% of pairs. Ten phonon energies were 37% too low, largely as they leave out the ions beyond the cell.", "light": "Missed. All 16 energies were too low, by 0.45 eV on average (17%; DD-r²SCAN's missed by 12% and HISS's by 11%) and by up to 1.3 in ZnO, though changes over 0.2 eV within a host all had the right sign. Ten widths in GaN were within 11% on average, but their order was unreliable.", "cross_sections": "Missed badly. 30 of 44 got a value. The 16 that release under three times their relaxation energy were off by a median factor of 10, and by up to 10⁵. The other 14 were off by a median factor of about 6,000, and by up to 10¹⁰ or more, nearly all too low, as were all 7 at attractive centres.", "barriers": "Missed. The cross-sections' own had a value for only 11, which missed by 0.02 eV on average, or as much as their size. Of the 16 classical barriers on the curves, 8 were under 0.1 eV, and the rest were 0.12 to 2.3 eV. So a high barrier or a small cross-section here doesn't show that the real capture is slow."}, "known_error": "A random sample, of 69 levels of 25 defects, was repeated in HSE06 in a cell about twice as large, at one k-point. In gaps over 2 eV the levels moved by 0.3% of the gap on average, the relaxation energies by 1.5% of their mean and the barriers by 5% of theirs. In narrower gaps those were 1.3%, 7% and 27%, the last mostly in a few cases. Cross-sections typically moved under twofold, but at worst by over 10⁵ (in Ge). By the later, fuller set of those repeats, about one in nine distances between the minima, and one in seven Huang–Rhys factors, moved by 10% or more. Searching 26 crossings in all coordinates changed their barriers by about 20% of their mean, and lowered 5 by over 0.1 eV. In a small cell, VASP's HSE06 repeated 172 sums of the two relaxation energies to 0.3% of their mean in the wider gaps, and to 0.5% in the narrower. In one more it ended in another electronic state, and was 55% higher. A barrier that rests on an extended curve is rough. Searching 47 defects again, with three times the random moves, found a state that was over 0.1 eV lower at 5 of their 154 stable charges (3%), all in oxides.", "definitions": "Q is the mass-weighted distance along the straight line from the higher charge's minimum (x = 0) to the lower's (x = 1). A charge's relaxation energy is its energy at the other's structure above its own minimum. Its phonon energy is from the cell's curvature along Q about that minimum, and its Huang–Rhys factor counts the phonons in its relaxation. A barrier on the curves is the least classical energy at which the two states meet, with the carrier at its band's edge. Tunnelling or a crossing off the line can make a real activation energy far lower, and a repulsive centre's field adds to it. Marcus's is (released − λ)²/4λ, for the mean relaxation energy λ, where the two are within twofold. A capture is inverted if it releases more than the final charge's relaxation energy. Light's energies are vertical ones, between the level and that band's edge. They're given where they lie in the gap and both charges keep the carrier on the defect, and don't show that it glows. A width is at half height, for a Gaussian. It takes one vibration along the line for all those in the cell, and so is narrower than they would give wherever soft and stiff ones both take part. A cross-section is for direct capture by many phonons alone, into one final structure, and is the coefficient over √(3kT/m), with the density-of-states mass. It leaves out capture through excited or hydrogen-like states, other vibrations, Auger capture and light, so a real one can be far larger. The carrier is taken to be in its band, though many oxides trap holes by themselves. A host's atom between the sites, with an empty site beside it, has sometimes just swung aside by about 1 Å, with its bonds whole. A small v is a vacancy.", "band_gap_eV": {"HSE06": 1.09, "DD-r²SCAN": 1.1, "HISS": 1.35, "r²SCAN": 0.77}, "level_above_valence_band_eV": {"HSE06": 0.41, "DD-r²SCAN": 0.41, "HISS": 0.57, "r²SCAN": 0.25}, "distance_between_the_minima_u½Å": {"HSE06": 0.51, "DD-r²SCAN": 0.47, "HISS": 0.57, "r²SCAN": 0.44}, "longest_move_of_an_atom_Å": {"HSE06": 0.02, "DD-r²SCAN": 0.01, "HISS": 0.02, "r²SCAN": 0.01}, "states": [{"charge": 2, "net_spin_μB": 3, "structure_in_HSE06": "One V lies between the sites, with 4 Si at 2.51 Å and 6 Ge at 2.82 Å.", "relaxation_energy_eV": {"HSE06": 0.01, "DD-r²SCAN": 0.01, "HISS": 0.02, "r²SCAN": 0.01}, "phonon_energy_meV": {"HSE06": 22, "DD-r²SCAN": 23, "HISS": 22, "r²SCAN": 24}, "Huang_Rhys_factor": {"HSE06": 0.68, "DD-r²SCAN": 0.6, "HISS": 0.87, "r²SCAN": 0.56}}, {"charge": 1, "net_spin_μB": 4, "structure_in_HSE06": "One V lies between the sites, with 4 Si at 2.51 Å and 6 Ge at 2.80 to 2.82 Å.", "relaxation_energy_eV": {"HSE06": 0.01, "DD-r²SCAN": 0.01, "HISS": 0.02, "r²SCAN": 0.01}, "phonon_energy_meV": {"HSE06": 22, "DD-r²SCAN": 23, "HISS": 22, "r²SCAN": 24}, "Huang_Rhys_factor": {"HSE06": 0.68, "DD-r²SCAN": 0.61, "HISS": 0.86, "r²SCAN": 0.56}}], "electron_capture": {"reaction": "V_i(+2) + e⁻ → V_i(+1)", "centre": "attractive", "energy_released_eV": {"HSE06": 0.68, "DD-r²SCAN": 0.69, "HISS": 0.78, "r²SCAN": 0.53}, "barrier_rests_on_an_extended_curve_in": "HSE06, DD-r²SCAN, HISS and r²SCAN", "barrier_on_the_curves_eV": {"HSE06": "over 2.5", "DD-r²SCAN": "over 2.5", "HISS": "over 2.5", "r²SCAN": "over 2.5"}, "Marcus's_barrier_eV": {"HSE06": "over 2.5", "DD-r²SCAN": "over 2.5", "HISS": "over 2.5", "r²SCAN": "over 2.5"}, "emitted_light_eV": {"HSE06": 0.67, "DD-r²SCAN": 0.68, "HISS": 0.76, "r²SCAN": 0.51}, "its_width_at_0_K_eV": {"HSE06": 0.04, "DD-r²SCAN": 0.04, "HISS": 0.05, "r²SCAN": 0.04}, "absorbed_light_that_frees_the_carrier_eV": {"HSE06": 0.7, "DD-r²SCAN": 0.7, "HISS": 0.8, "r²SCAN": 0.54}, "doubts_on_the_cross_section": "In HSE06 the capture releases over three times its relaxation energy, where one vibration gives far too little, and other routes usually take over. An attractive centre often captures much faster through its hydrogen-like states.", "direct_multiphonon_cross_section_at_300_K_cm²": {"HSE06": "under 1e-24", "DD-r²SCAN": "under 1e-24", "HISS": "under 1e-24", "r²SCAN": "under 1e-24"}, "in_HSE06": {"coupling_eV_per_u½Å": 0.0071, "coupling_taken_at": "V_i(+1)", "Sommerfeld_factor_at_300_K": 13.0}}, "hole_capture": {"reaction": "V_i(+1) + h⁺ → V_i(+2)", "centre": "repulsive", "energy_released_eV": {"HSE06": 0.41, "DD-r²SCAN": 0.41, "HISS": 0.57, "r²SCAN": 0.25}, "barrier_on_the_curves_eV": {"HSE06": "over 2.5", "DD-r²SCAN": "over 2.5", "HISS": "over 2.5", "r²SCAN": 1.13}, "Marcus's_barrier_eV": {"HSE06": "over 2.5", "DD-r²SCAN": "over 2.5", "HISS": "over 2.5", "r²SCAN": 1.04}, "emitted_light_eV": {"HSE06": 0.39, "DD-r²SCAN": 0.39, "HISS": 0.55, "r²SCAN": 0.23}, "its_width_at_0_K_eV": {"HSE06": 0.04, "DD-r²SCAN": 0.04, "HISS": 0.05, "r²SCAN": 0.04}, "absorbed_light_that_frees_the_carrier_eV": {"HSE06": 0.42, "DD-r²SCAN": 0.42, "HISS": 0.59, "r²SCAN": 0.26}, "doubts_on_the_cross_section": "In HSE06 the capture releases over three times its relaxation energy, where one vibration gives far too little, and other routes usually take over. The coupling along the line is very weak, as it is where symmetry forbids it, so other vibrations, or a band just past the edge, may carry the capture.", "direct_multiphonon_cross_section_at_300_K_cm²": {"HSE06": "under 1e-24", "DD-r²SCAN": "under 1e-24", "HISS": "under 1e-24", "r²SCAN": "under 1e-24"}, "in_HSE06": {"coupling_eV_per_u½Å": 0.0002, "coupling_taken_at": "V_i(+1)", "Sommerfeld_factor_at_300_K": 0.082}}, "agreement_between_methods": {"the_level_lies": {"in the gap's lower half": "HSE06, DD-r²SCAN, HISS and r²SCAN"}, "the_lower_barrier_on_the_curves_is": {"neither, within 0.05 eV or both too high": "HSE06, DD-r²SCAN and HISS", "the hole's": "r²SCAN"}, "the_electron's_capture_is": {"inverted": "HSE06, DD-r²SCAN, HISS and r²SCAN"}, "the_hole's_capture_is": {"inverted": "HSE06, DD-r²SCAN, HISS and r²SCAN"}, "range_of_λ_among_the_hybrids_as_percent_of_its_mean": 33}, "atoms_in_HSE06": {"orbital_that_takes_the_carrier": "By Löwdin's projections at x = 0.5 and one k-point, which can make like atoms differ, it has 61% on V1 (mostly d) and 5% on Si1 (mostly p), and 4% on the half of the atoms that is furthest from the defect.", "bonds_and_near_distances_that_change_most_Å_from_+2_to_+1": ["Ge5–V1 2.816 → 2.805", "Ge4–V1 2.816 → 2.806", "Ge7–Si1 2.392 → 2.382", "Ge8–Si2 2.392 → 2.382", "Ge10–Si4 2.392 → 2.382", "Si3–Ge9 2.391 → 2.382"], "columns": "atom | place at x = 0, in Å from the defect's middle | move to x = 1, in Å | moments at x = 0 and 1, in μB", "nearest_atoms": ["V1 | 0.00 0.00 0.00 | 0.00 0.00 0.00 | 2.30 2.74", "Si1 | 1.45 -1.45 1.45 | 0.00 0.00 -0.01 | 0.04 0.10", "Si2 | -1.45 -1.45 -1.45 | 0.00 0.00 0.01 | 0.04 0.10", "Si3 | 1.45 1.45 -1.45 | 0.00 0.00 0.01 | 0.04 0.10", "Si4 | -1.45 1.45 1.45 | 0.00 0.00 -0.01 | 0.04 0.10", "Ge1 | 0.00 2.82 0.00 | 0.00 0.00 0.00 | 0.05 0.08", "Ge2 | 2.82 0.00 0.00 | 0.00 0.00 0.00 | 0.05 0.08", "Ge3 | 0.00 -2.82 0.00 | 0.00 0.00 0.00 | 0.05 0.08", "Ge4 | 0.00 0.00 -2.82 | 0.00 0.00 0.01 | 0.05 0.07", "Ge5 | 0.00 0.00 2.82 | 0.00 0.00 -0.01 | 0.05 0.07", "Ge6 | -2.82 0.00 0.00 | 0.00 0.00 0.00 | 0.05 0.08", "Ge7 | 2.83 -2.83 2.83 | -0.01 0.01 -0.01 | 0.02 0.01", "Ge8 | -2.83 -2.83 -2.83 | 0.01 0.01 0.01 | 0.02 0.01", "Ge9 | 2.83 2.83 -2.83 | -0.01 -0.01 0.01 | 0.02 0.01", "Ge10 | -2.83 2.83 2.83 | 0.01 -0.01 -0.01 | 0.02 0.01"]}, "curves_in_HSE06": {"columns": "x | Q in u½Å | the cell's energy in eV above its own minimum, of V_i(+2) | of V_i(+1). Brackets mark a point that the curve leaves out, as one charge's electrons are changing their state there or before it, and a dash one that wasn't obtained.", "points": ["-13.57 | -6.94 | 2.595 | –", "-9.90 | -5.06 | 1.396 | –", "-6.44 | -3.29 | 0.596 | (0.731)", "-3.09 | -1.58 | 0.138 | 0.243", "0.00 | 0.00 | 0.000 | 0.015", "0.50 | 0.26 | 0.004 | 0.004", "1.00 | 0.51 | 0.015 | 0.000", "4.09 | 2.09 | 0.248 | 0.142", "7.34 | 3.76 | 0.806 | 0.604", "10.63 | 5.44 | 1.701 | 1.403", "14.06 | 7.19 | 2.998 | 2.603"]}, "host_crystal": {"primitive_cell_Å": ["2.7734 -2.7734 0.0000", "-2.7734 0.0000 -2.7734", "2.7734 2.7734 0.0000"], "supercell_matrix": [[3, 6, 3], [3, 0, 3], [3, 0, -3]], "nearest_image_Å": 16.6, "means_over_directions_in_HSE06": {"optical_permittivity": 12.37, "static_permittivity": 12.4}, "masses_of_one_band_and_valley_in_HSE06": {"electron": {"density_of_states": 0.33, "harmonic_mean": 0.26}, "hole": {"density_of_states": 0.46, "harmonic_mean": 0.16}}}, "run_times": ["HSE06 relaxation and search for lower electronic states in our DFT code, 3 runs (217 atoms): 41 to 85 s each on one H200.", "HSE06 in our DFT code: both charges' relaxations, the points of both curves, and the searches for lower electronic states (217 atoms): 614 s on one H200.", "HSE06 relaxation of the perfect supercell, and band edges in the primitive cell, in our DFT code (216 atoms): 20 s on one H200.", "HSE06 electron–phonon couplings with the band edges in our DFT code (217 atoms): 321 s on one H200.", "DD-r²SCAN in our DFT code: both charges' relaxations, the points of both curves, and the searches for lower electronic states (217 atoms): 827 s on one H200.", "DD-r²SCAN relaxation of the perfect supercell, and band edges in the primitive cell, in our DFT code (216 atoms): 28 s on one H200.", "HISS in our DFT code: both charges' relaxations, the points of both curves, and the searches for lower electronic states (217 atoms): 762 s on one H200.", "HISS relaxation of the perfect supercell, and band edges in the primitive cell, in our DFT code (216 atoms): 24 s on one H200.", "r²SCAN in our DFT code: both charges' relaxations, the points of both curves, and the searches for lower electronic states (217 atoms): 2,604 s on 32 vCPUs (AMD EPYC).", "r²SCAN relaxation of the perfect supercell, and band edges in the primitive cell, in our DFT code (216 atoms): 45 s on 32 vCPUs (AMD EPYC)."]}